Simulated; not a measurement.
{"material": "amorphous Ta₅₇La₄₃ oxide", "nominal_atomic_percent": {"La": 14.01, "O": 67.43, "Ta": 18.57}, "how_its_cells_were_made": "The learned potential PET-MAD-S 1.6 cooled 6 melts of about 98 atoms (starting temperature 4300 to 4500 K) at 95 to 99 K/ps, with its pressure corrected to DFT's, to 45% of their starting temperature, and then to 300 K in a few ps. VASP, in r²SCAN+rVV10 without spin, then relaxed each glass's atoms and volume at 0 K. Springs kept the hot anions from pairing. So fast a quench leaves more disorder than a real glass has, and the composition may really crystallise or unmix.", "cell": "Number 4 of 6. One cell's values scatter about the glass's.", "atoms_in_the_cell": {"La": 14, "O": 66, "Ta": 18}, "structure": {"method": "A learned potential's quench, last relaxed in r²SCAN+rVV10 by our DFT code.", "cubic_cell_side_angstrom": 11.327, "positions_angstrom": {"La": [[10.8, 6.62, 5.82], [7.63, 4.65, 2.36], [6.29, 0.23, 7.04], [0.1, 2.34, 0.93], [4.83, 3.64, 11.27], [1.77, 8.86, 3.34], [10.73, 6.59, 0.75], [9.61, 8.67, 8.82], [5.5, 10.08, 3.46], [1.11, 4.85, 9.33], [10.05, 10.88, 4.59], [10.99, 10.35, 0.57], [5.92, 9.1, 10.94], [6.99, 5.49, 6.0]], "O": [[10.24, 8.52, 11.0], [1.46, 9.24, 9.09], [0.32, 4.15, 5.73], [6.84, 2.57, 1.05], [8.23, 4.75, 8.07], [7.66, 7.45, 9.96], [3.27, 4.8, 1.29], [3.11, 5.34, 3.76], [0.75, 9.95, 5.33], [4.06, 8.04, 3.16], [10.15, 6.1, 9.48], [0.04, 5.42, 3.41], [3.11, 10.81, 3.68], [3.23, 9.32, 6.76], [1.06, 3.08, 3.1], [9.46, 0.95, 0.89], [3.94, 7.76, 9.0], [2.22, 1.19, 1.48], [10.47, 2.0, 4.89], [4.61, 10.65, 1.31], [1.94, 2.82, 7.73], [5.85, 9.51, 5.88], [7.23, 7.4, 4.39], [0.72, 4.55, 0.77], [1.12, 0.12, 7.64], [3.43, 4.14, 9.4], [5.59, 4.34, 7.51], [4.35, 6.82, 6.2], [8.16, 2.2, 9.73], [11.3, 2.7, 9.96], [8.45, 10.1, 6.91], [6.67, 4.54, 10.07], [0.43, 0.13, 2.97], [1.5, 6.83, 10.51], [7.07, 8.92, 1.85], [7.83, 9.99, 4.2], [10.11, 9.23, 2.48], [8.94, 6.66, 2.37], [1.9, 9.43, 0.64], [3.62, 4.0, 5.95], [10.62, 1.88, 7.54], [5.67, 5.78, 1.74], [9.0, 4.72, 4.69], [1.75, 1.4, 5.25], [5.38, 2.28, 8.87], [1.32, 0.46, 10.53], [8.84, 7.26, 6.9], [5.86, 0.96, 4.61], [7.42, 2.29, 6.93], [6.1, 3.89, 4.35], [3.75, 10.07, 10.22], [10.16, 11.11, 9.61], [9.55, 8.41, 4.81], [4.1, 1.52, 10.93], [4.04, 7.61, 0.34], [1.67, 7.23, 5.02], [9.67, 3.3, 2.39], [0.03, 8.36, 7.27], [8.81, 5.14, 0.25], [6.53, 7.53, 7.17], [4.41, 1.73, 6.58], [1.78, 5.76, 7.23], [3.68, 2.3, 3.44], [1.81, 6.82, 2.03], [5.76, 9.74, 8.52], [7.05, 11.12, 10.98]], "Ta": [[4.87, 8.44, 7.48], [1.42, 9.65, 7.09], [0.13, 0.98, 9.12], [7.86, 1.36, 0.05], [0.64, 2.41, 6.38], [8.46, 8.35, 3.0], [10.44, 3.72, 4.03], [7.08, 3.23, 8.47], [2.1, 1.0, 3.41], [4.0, 6.61, 1.92], [7.77, 8.62, 5.92], [2.53, 8.39, 10.35], [1.7, 4.86, 2.49], [4.88, 2.54, 4.81], [8.29, 5.7, 9.87], [3.28, 0.03, 0.21], [4.0, 3.26, 7.81], [2.87, 5.89, 5.71]]}}, "density": {"method": "The volume that VASP's r²SCAN+rVV10 gave after the learned potential's quench.", "known_error": "It was 4% from the measured density (root mean square) in 45 oxide glasses and dense films.", "g_per_cm3": 7.15}, "thermal_conductivity": {"method": "Calculated by the harmonic theory of Allen and Feldman, in r²SCAN+rVV10 without spin, by our plane-wave PAW DFT code. That relaxed the cell's atoms again at its volume, to 0.003 eV/Å, and found its force constants by perturbation theory, at 500 eV and Γ. They were interpolated to 4×4×4 wavevectors, with the long-ranged forces of the Born charges. A mode's diffusivity sums its couplings to the others by the heat flux, and we gave that sum's delta function a Gaussian's standard deviation of 0.99 meV, which is four spacings of the lower half of the modes. The modes have Bose–Einstein statistics, and the structure is frozen at every temperature. Anharmonicity, the long free paths of sound waves, any electrons' heat and a film's interfaces are left out.", "known_error": "It usually reads low, and it failed its check on films. For about 55 bulk oxide glasses at room temperature, it gave a median 0.8 of the measured value, and 0.65 to 1.1 for eight in ten. About a quarter of those were measured as diffusivities, which we multiplied by our own heat capacities. For 19 oxide and nitride films the median was 0.8 too, but that range was 0.5 to 1.6, and it predicted the changes between one laboratory's films no better than assuming none. In–Zn and In–Ga–Zn oxides read 0.45 to 0.75, and no oxide of Hf or Zr could be checked. Other temperatures are nearly unchecked, and the cold values can be much lower still, as Si₃N₄'s was at 100 K.", "cautions": ["Some of these results are doubtful; see the notes after them."], "at_300_k_w_per_m_k": 0.637, "along_x_y_and_z_at_300_k_w_per_m_k": [0.58, 0.634, 0.697], "by_temperature_w_per_m_k": {"100 K": 0.359, "150 K": 0.464, "200 K": 0.541, "250 K": 0.597, "300 K": 0.637, "400 K": 0.689, "500 K": 0.718, "600 K": 0.736}, "notes_on_the_results": {"cautions": ["In this cell, some interpolated modes away from Γ are imaginary, and are left out."]}}, "dielectric_response": {"method": "Perturbation theory in r²SCAN+rVV10 by our DFT code, on a shifted 2×2×2 mesh, with the ions' part from the harmonic modes at Γ. One soft mode can dominate that part in a cell.", "known_error": "These weren't themselves checked against measurements. In 356 oxide cells both constants were a median 2% above those of a method in VASP, whose static constant erred by about 25% against measured oxides. That one was 1.6 to 1.8 times too high for five of nine films with much La or Zr, and only 0.4 to 0.6 of the four highest measured constants, those of Nb₂O₅, SrTa₂O₆, LaLuO₃ and a bismuth borate.", "electronic_dielectric_constant": 4.12, "static_dielectric_constant": 21.4, "mean_born_charges_e": {"La": 4.4, "O": -2.44, "Ta": 5.53}}, "run_times": ["r²SCAN+rVV10 relaxation, perturbation theory with a field and Allen–Feldman sums in our DFT code (98 atoms): 664 s on 16 vCPUs (AMD EPYC)."]}